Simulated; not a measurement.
{"film": "amorphous In–Ga–Zn oxide (In:Ga:Zn = 2:3:1)", "defect": "an oxygen vacancy", "method": "Plane-wave PAW DFT in VASP 6.6.1, with the potentials In_d, Ga_d_GW, Zn, O and H, at 450 eV, in a periodic amorphous cell of about 72 metal atoms, made self-consistent at the one k-point (¼, ¼, ¼). Each run begins with a rough one in PBEsol, which in a charged cell gives a BRMIX warning, as it starts from neutral atoms. Every run is a single point at a structure that r²SCAN relaxed in our DFT code, in a cell that a learned potential had quenched. A defect's structure is a minimum from a search about one site. It needn't be the lowest there, nor its charge the stable one. The cell has one defect for about 100 O, and a uniform background cancels any charge. Its O are matched to the perfect film's by the least movement, which also names any vacant site, and a distance from the defect is from the nearest of that site and its H. The O K edge is the absorption of X-rays by one O's 1s electron, in the dipole approximation, as the mean of three polarisations. The cell is made self-consistent, without spin, with a whole 1s electron or half of one taken from that O and from the cell, in the meta-GGA r²SCAN or LAK. With that density held, the empty levels are found at four special k-points. A line's energy is its level, plus the cost in total energy of the whole hole in the same functional, plus one constant for each method, which puts crystalline ZnO's highest peak at 537.6 eV, the median of seven published spectra, which span 1.1 eV. Lines are Gaussians, 1 eV wide at half height, and there are no vibrations or excitations of a second electron. Everything is for 528 to 548 eV. The edge is where the cross-section first reaches 0.25 Mb, the mean energy is weighted by it, and a peak is a maximum that stands out by 3% of the highest. An initial-state shift is the depth of r²SCAN's 1s level with no hole, less the mean in the perfect cell. For that, the levels of the half of the atoms that lie furthest from the defect are aligned with the perfect cell's. The O is the hydroxyl's, or at a vacancy the one within 4 Å whose level the vacancy changes most, up or down. It's compared with the O at the same site of the perfect film. A film's spectrum would be the mean over all its O. In, Ga and Zn count as bonded to O within 2.65, 2.35 and 2.5 Å, and to H within 2.45, 2.2 and 2.25, and H to O within 1.3.", "film's_making": "The film is modelled by 8 cubic, periodic and stoichiometric cells of 174 atoms, with no surface and no hydrogen of their own. A learned potential cooled each from a melt, at 10 K/ps from 1,900 to 700 K, at no pressure. r²SCAN relaxed the cells to zero pressure, though a cube keeps a shear stress of about 1 GPa, and aged them: it put a vacancy (neutral, and +2) or a proton at each O, or a hydride beside each metal atom, relaxed, undid that and relaxed again, and kept any form that was over 0.04 eV lower with no O–O or metal–metal bond. A wider search can still find lower ones. A sputtered or ALD film isn't made so, and its structure may differ.", "known_errors": "At three sites in r²SCAN with a whole hole, a 3×3×3 mesh in place of the four k-points changed the cross-section by 1% on average, and moved the edge and peaks by at most 0.1 eV, though a faint peak can come or go. No larger cell was tried, and no second code has repeated a spectrum.", "lab_check": "Six measured peaks of crystalline β-Ga₂O₃, In₂O₃ and Mg(OH)₂ were compared with our nearest ones. On the scale that we had fixed beforehand, from the highest peaks of ZnO and MgO, r²SCAN's with a whole hole were 1.0 eV off on average, or 30% of the peaks' spacing, which misses our bar of 15%. That matched different peaks of MgO, so after seeing the spectra we set the scale here on ZnO alone. On it the miss is 0.5 eV (15%) with a whole hole in either functional, which is no fresh test. Half a hole does as well on the oxides, but gives no separate first peak in the hydroxide. The heights weren't checked, and we found no measured spectrum of a film like these or of a defect.", "series": "O K edges: oxygen vacancies in amorphous In–Ga–Zn oxide (In:Ga:Zn = 2:3:1)", "cell": {"name": "cell 6, site 116", "atoms_with_no_defect": "In24 Ga36 Zn12 O102", "side_Å": 13.13, "film's_density_g/cm³": 5.81}, "charge": "0", "metals_about_the_vacant_site_in_the_perfect_film": "Ga2Zn", "atoms_within_4_Å_of_the_defect_or_described_below,_by_their_numbers_in_this_cell,_xyz_in_Å": "the vacant site: 0.00 0.00 0.00; Ga 43: -0.82 -1.27 0.41; Ga 52: 1.25 -0.82 -0.82; Zn 63: -0.45 2.57 0.61; O 77: -2.57 -0.66 0.66; O 167: -0.13 -2.13 1.93; O 102: 2.43 0.48 -1.49; O 90: 0.07 2.81 -1.25; O 126: 2.59 -1.67 0.43; O 166: -1.63 -2.78 -0.35; O 154: 1.20 -2.53 -1.64; O 95: 0.65 2.29 2.21; O 87: -2.14 2.08 1.52; Ga 30: 1.73 -2.21 1.96; Zn 62: 2.05 2.36 -1.48; O 98: 3.23 0.72 1.60; Ga 48: -3.48 0.74 1.39; Zn 67: -0.96 1.75 3.26; O 156: -3.03 -1.02 -2.12; In 18: 1.93 0.98 3.23; Ga 41: -3.38 -1.91 -0.55", "O": "atom 154", "is": "the most changed O within 4 Å", "neighbours_(and_how_many_O_each_metal_has)": "Ga at 1.90 Å (3 O), In at 2.15 Å (6 O), In at 2.20 Å (5 O)", "from_the_defect_Å": 3.25, "in_the_perfect_film": "Ga at 1.84 Å (4 O), In at 2.20 Å (6 O), In at 2.21 Å (5 O)", "moved_from_there_Å": 0.15, "initial-state_shift_in_r²SCAN_eV": -0.41, "of_which_the_change_from_the_perfect_film_eV": -0.24, "absorption_in_the_perfect_film": {"cross-section_in_Mb_at_every_0.5_eV_from_528_eV": {"r²SCAN, whole hole": "0.00 0.00 0.00 0.00 0.00 0.03 0.08 0.18 0.40 0.76 1.16 1.23 0.99 0.75 0.59 0.59 0.73 0.86 0.84 0.68 0.54 0.46 0.46 0.51 0.52 0.48 0.42 0.36 0.33 0.37 0.38 0.35 0.32 0.31 0.34 0.35 0.33 0.32 0.34 0.39 0.43", "r²SCAN, half a hole": "0.00 0.00 0.00 0.00 0.01 0.04 0.09 0.19 0.33 0.58 0.97 1.24 1.14 0.89 0.73 0.73 0.88 1.07 1.10 0.93 0.69 0.60 0.65 0.69 0.66 0.59 0.50 0.42 0.43 0.46 0.44 0.39 0.35 0.37 0.40 0.39 0.36 0.36 0.39 0.43 0.47", "LAK, whole hole": "0.00 0.00 0.00 0.00 0.01 0.03 0.09 0.20 0.42 0.77 1.13 1.18 0.96 0.73 0.58 0.60 0.73 0.83 0.79 0.64 0.50 0.43 0.44 0.49 0.51 0.48 0.41 0.34 0.34 0.37 0.37 0.35 0.31 0.31 0.34 0.34 0.31 0.30 0.34 0.38 0.42"}, "peaks_in_eV_(and_Mb)": {"r²SCAN, whole hole": "533.3 (1.26), 536.7 (0.88), 539.8 (0.52), 542.8 (0.38)", "r²SCAN, half a hole": "533.6 (1.24), 536.8 (1.11), 539.5 (0.69), 542.5 (0.46), 545.2 (0.40)", "LAK, whole hole": "533.3 (1.21), 536.6 (0.84), 539.9 (0.51), 542.8 (0.38), 545.1 (0.35)"}, "edge_eV": {"r²SCAN, whole hole": 531.7, "r²SCAN, half a hole": 531.75, "LAK, whole hole": 531.65}, "mean_energy_eV": {"r²SCAN, whole hole": 538.15, "r²SCAN, half a hole": 538.37, "LAK, whole hole": 538.12}}, "absorption_with_the_defect": {"cross-section_in_Mb_at_every_0.5_eV_from_528_eV": {"r²SCAN, whole hole": "0.00 0.00 0.00 0.00 0.01 0.04 0.12 0.29 0.52 0.71 0.88 0.95 0.80 0.58 0.53 0.72 1.00 1.02 0.79 0.64 0.59 0.56 0.54 0.54 0.52 0.46 0.41 0.36 0.38 0.42 0.41 0.36 0.33 0.36 0.35 0.32 0.29 0.30 0.32 0.33 0.36", "r²SCAN, half a hole": "0.00 0.00 0.00 0.01 0.04 0.09 0.17 0.33 0.50 0.70 0.92 0.96 0.79 0.61 0.57 0.74 1.07 1.24 1.10 0.90 0.77 0.73 0.72 0.71 0.66 0.57 0.47 0.44 0.47 0.49 0.46 0.42 0.44 0.43 0.40 0.36 0.35 0.35 0.35 0.37 0.42", "LAK, whole hole": "0.00 0.00 0.00 0.00 0.01 0.05 0.14 0.32 0.53 0.69 0.85 0.91 0.76 0.57 0.56 0.77 1.01 0.94 0.72 0.59 0.55 0.53 0.52 0.53 0.51 0.44 0.38 0.36 0.39 0.42 0.39 0.35 0.34 0.36 0.35 0.30 0.28 0.30 0.31 0.32 0.36"}, "peaks_in_eV_(and_Mb)": {"r²SCAN, whole hole": "533.4 (0.95), 536.2 (1.05), 542.6 (0.42)", "r²SCAN, half a hole": "533.3 (0.97), 536.5 (1.24), 542.4 (0.49)", "LAK, whole hole": "533.4 (0.91), 536.1 (1.02), 542.5 (0.42)"}, "edge_eV": {"r²SCAN, whole hole": 531.41, "r²SCAN, half a hole": 531.27, "LAK, whole hole": 531.33}, "mean_energy_eV": {"r²SCAN, whole hole": 538.21, "r²SCAN, half a hole": 538.36, "LAK, whole hole": 538.18}}, "change_from_the_perfect_film_eV": {"edge": {"r²SCAN, whole hole": -0.29, "r²SCAN, half a hole": -0.48, "LAK, whole hole": -0.31}, "mean energy": {"r²SCAN, whole hole": 0.06, "r²SCAN, half a hole": 0.0, "LAK, whole hole": 0.06}}, "run_times": ["r²SCAN ground state, with core levels and field gradients, in VASP, 2 runs (173 to 174 atoms): 614 to 623 s each on 16 vCPUs (Intel Xeon).", "r²SCAN single point with a core hole, and its absorption at that density, in VASP, 2 runs (173 to 174 atoms): 2,879 to 3,909 s each on 16 vCPUs (AMD EPYC).", "r²SCAN single point with half a core hole, and its absorption at that density, in VASP, 2 runs (173 to 174 atoms): 2,142 to 2,300 s each on 16 vCPUs (AMD EPYC).", "LAK single point with a core hole, and its absorption at that density, in VASP, 2 runs (173 to 174 atoms): 1,791 to 2,783 s each on 16 vCPUs (AMD EPYC, Intel Xeon).", "LAK ground state, with core levels and field gradients, in VASP, 2 runs (173 to 174 atoms): 1,056 to 1,149 s each on 16 vCPUs (AMD EPYC, Intel Xeon)."]}